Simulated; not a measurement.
{"series": "Exchange of F in HfF4 with a co-reactant, in the gas", "what_changes": "the co-reactant", "about": "These values are gathered from the members' own records, and the series may have further members that aren't given here. A pair of members is compared in the methods that have both. The methods disagree on it if two put it in opposite orders, each by more than any stated margin, and it's otherwise too close to tell if one is within that margin. Signs are counted likewise. A percentage is null where the mean size is within the margin. Agreement between methods doesn't show that they're right.", "quantities": [{"quantity": "the reaction's enthalpy at 298 K, in kJ/mol", "methods_and_checks": ["Single points, in Gaussian bases, on PBE0-D3(BJ) structures, with shared vibrational and spin–orbit terms. CCSD(T) is in a triple-zeta basis, with MP2's correction to quadruple zeta. A member may never have been made. The check that follows covers only the members that are marked as within it. On 30 measured exchange enthalpies (nearly all the mean, per ligand, of replacing all of a centre's halides, methyls or hydrides with HF or water), ωB97M-V is off by a mean of 5 kJ/mol (11%), and passes the marks that were set beforehand."], "members": [{"member": "NH3, which leaves NH2 on the centre and gives H–F", "ωB97M-V": 104.1, "PBE0-D3(BJ)": 101.6, "r²SCAN-D4": 109.4, "ωB97M(2)": 104.1, "CCSD(T)": 108.2}, {"member": "H2O, which leaves OH on the centre and gives H–F", "ωB97M-V": 39.1, "PBE0-D3(BJ)": 39.8, "r²SCAN-D4": 43.8, "ωB97M(2)": 38.9, "CCSD(T)": 39.0}, {"member": "H2S, which leaves SH on the centre and gives H–F", "ωB97M-V": 90.5, "PBE0-D3(BJ)": 82.5, "r²SCAN-D4": 91.1, "ωB97M(2)": 88.4, "CCSD(T)": 94.0}], "agreement": {"margin": 4.0, "all methods": {"on_each_member's_sign": {"agree": 3, "disagree": 0}, "on_each_pair's_order": {"agree": 3, "disagree": 0}}, "PBE0-D3(BJ) against ωB97M-V": {"on_each_member's_sign": {"agree": 3, "disagree": 0}, "on_each_pair's_order": {"agree": 3, "disagree": 0}, "mean_difference": -3.27, "mean_absolute_difference_as_percent_of_the_mean_size": 4.8, "mean_absolute_difference_in_changes_between_members_as_percent_of_their_mean_size": 13.4}, "r²SCAN-D4 against ωB97M-V": {"on_each_member's_sign": {"agree": 3, "disagree": 0}, "on_each_pair's_order": {"agree": 3, "disagree": 0}, "mean_difference": 3.53, "mean_absolute_difference_as_percent_of_the_mean_size": 4.5, "mean_absolute_difference_in_changes_between_members_as_percent_of_their_mean_size": 7.2}, "ωB97M(2) against ωB97M-V": {"on_each_member's_sign": {"agree": 3, "disagree": 0}, "on_each_pair's_order": {"agree": 3, "disagree": 0}, "mean_difference": -0.767, "mean_absolute_difference_as_percent_of_the_mean_size": 1.0, "mean_absolute_difference_in_changes_between_members_as_percent_of_their_mean_size": 3.2}, "CCSD(T) against ωB97M-V": {"on_each_member's_sign": {"agree": 3, "disagree": 0}, "on_each_pair's_order": {"agree": 3, "disagree": 0}, "mean_difference": 2.5, "mean_absolute_difference_as_percent_of_the_mean_size": 3.3, "mean_absolute_difference_in_changes_between_members_as_percent_of_their_mean_size": 6.5}}}, {"quantity": "the saddle point's enthalpy over the separate reactants at 298 K, in kJ/mol", "methods_and_checks": ["Single points, in Gaussian bases, on PBE0-D3(BJ) structures, with shared vibrational and spin–orbit terms. CCSD(T) is in a triple-zeta basis, with MP2's correction to quadruple zeta. A member may never have been made. The check that follows covers only the members that are marked as within it. A check on 9 measured activation energies (of β-hydride elimination from alkyls of B, Al and Ga, and of the decay of SiH4, Si2H6 and GeH4) missed its marks, as only 5 gave a saddle in PBE0. With ωB97M-V added for such saddles, 9 of the same cases give one, and ωB97M-V is off by a mean of 10 kJ/mol (6.3%), and most on Si2H6, whose saddle lies under its products. Its changes between like molecules are 83% off, and too few are clear for a verdict. Any complex of the two reactants isn't calculated here. Where a Lewis acid meets a base such as NH3 or H2O, the barrier from their complex can be higher by 100 kJ/mol or more."], "members": [{"member": "H2O, which leaves OH on the centre and gives H–F", "note": "In enthalpy the saddle lies below the separate products, so parting those takes more than this barrier.", "ωB97M-V": 0.0, "PBE0-D3(BJ)": 1.1, "r²SCAN-D4": -4.9, "ωB97M(2)": 1.6, "CCSD(T)": 3.1}, {"member": "H2S, which leaves SH on the centre and gives H–F", "note": "In enthalpy the saddle lies below the separate products, so parting those takes more than this barrier.", "ωB97M-V": 51.4, "PBE0-D3(BJ)": 41.7, "r²SCAN-D4": 38.3, "ωB97M(2)": 52.1, "CCSD(T)": 58.1}], "agreement": {"margin": 4.0, "all methods": {"on_each_member's_sign": {"agree": 1, "disagree": 0, "too_close_to_tell": 1}, "on_each_pair's_order": {"agree": 1, "disagree": 0}}, "PBE0-D3(BJ) against ωB97M-V": {"on_each_member's_sign": {"agree": 1, "disagree": 0, "too_close_to_tell": 1}, "on_each_pair's_order": {"agree": 1, "disagree": 0}, "mean_difference": -4.3, "mean_absolute_difference_as_percent_of_the_mean_size": 21.0, "mean_absolute_difference_in_changes_between_members_as_percent_of_their_mean_size": 21.0}, "r²SCAN-D4 against ωB97M-V": {"on_each_member's_sign": {"agree": 1, "disagree": 0, "too_close_to_tell": 1}, "on_each_pair's_order": {"agree": 1, "disagree": 0}, "mean_difference": -9.0, "mean_absolute_difference_as_percent_of_the_mean_size": 35.0, "mean_absolute_difference_in_changes_between_members_as_percent_of_their_mean_size": 16.0}, "ωB97M(2) against ωB97M-V": {"on_each_member's_sign": {"agree": 1, "disagree": 0, "too_close_to_tell": 1}, "on_each_pair's_order": {"agree": 1, "disagree": 0}, "mean_difference": 1.15, "mean_absolute_difference_as_percent_of_the_mean_size": 4.5, "mean_absolute_difference_in_changes_between_members_as_percent_of_their_mean_size": 1.8}, "CCSD(T) against ωB97M-V": {"on_each_member's_sign": {"agree": 1, "disagree": 0, "too_close_to_tell": 1}, "on_each_pair's_order": {"agree": 1, "disagree": 0}, "mean_difference": 4.9, "mean_absolute_difference_as_percent_of_the_mean_size": 19.1, "mean_absolute_difference_in_changes_between_members_as_percent_of_their_mean_size": 7.0}}}]}